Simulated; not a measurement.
{"formula": "Sc3VO", "space_group": "P4/mmm", "property": "electric field gradients and quadrupole couplings", "method": {"name": "r²SCAN", "program": "dft", "known_error": "In our tests on 74 crystals, none a known magnet or with a U, 83 quadrupole couplings lay typically 10% from the measured ones, but small ones can be far off, and in four salts with nearly degenerate d orbitals Fe's Mössbauer splittings were mostly 1.6 to 3 times too large."}, "notes": ["The gradients are for atoms at rest. Vzz is the tensor's principal value of largest size. A coupling is the size of eQVzz/h, for the isotope's tabulated quadrupole moment Q (Stone, IAEA, INDC(NDS)-0833, 2021). A site's number counts its element's sites in the structure's order.", "The gradients are those of the magnetic state, whose order, uneven filling of the orbitals or slight distortion can give a site a gradient or an asymmetry that the structure's symmetry forbids. Where it makes a site's atoms differ, the largest is given. An NQR line leaves out the hyperfine field of that order, which would split it.", "The remaining notes are on the crystal's structure and ground state.", "r²SCAN can give a metal moments that are too large, or that the real one lacks, and can choose the wrong order."], "caution": "Some of these results are doubtful; see the notes after them.", "values": {"sites": {"Sc1": {"Vzz_1e21_V_per_m2": -4.51, "asymmetry": 0.0, "isotope": "45Sc", "quadrupole_coupling_size_MHz": 24.0, "highest_NQR_line_MHz": 5.14}, "Sc2": {"Vzz_1e21_V_per_m2": 0.63, "asymmetry": 0.55, "isotope": "45Sc", "quadrupole_coupling_size_MHz": 3.35, "highest_NQR_line_MHz": 0.695}, "V": {"Vzz_1e21_V_per_m2": 4.27, "asymmetry": 0.0, "Vzz_axis": "along c", "isotope": "51V", "quadrupole_coupling_size_MHz": 5.37, "highest_NQR_line_MHz": 1.15}, "O": {"Vzz_1e21_V_per_m2": -2.73, "asymmetry": 0.0, "isotope": "17O", "quadrupole_coupling_size_MHz": 1.69, "highest_NQR_line_MHz": 0.508}}}, "structure": {"cell": {"a": 4.579, "c": 4.189}, "sites": [["Sc", "1a", 0, 0, 0], ["Sc", "2e", 0, 0.5, 0.5], ["V", "1c", 0.5, 0.5, 0], ["O", "1b", 0, 0, 0.5]], "relaxed_in": "r²SCAN", "starting_structure": "a calculated one from the Alexandria database"}, "ground_state": {"method": "r²SCAN", "program": "dft", "energy_above_hull_meV_per_atom": 66, "magnetic_order": "antiferromagnetic"}, "notes_on_the_results": {"notes": ["By Löwdin's projections, V's d orbitals hold 3.78 electrons, and dxy + dx²−y² − (dxz + dyz)/2 − dz² is +0.14, with z along the axis of Vzz. These counts move charge from anions to cations, so they compare only between sites with like neighbours, and to about 0.03 electron. A positive imbalance makes Vzz more positive, but uneven p orbitals, which aren't counted, often outweigh it.", "At Sc1, Sc2 and O, a coarser mesh of k-points may change the gradient by up to a quarter, or by 0.04 × 10²¹ V/m² where it is small.", "The remaining notes are on the crystal's structure and ground state.", "The crystal's relaxation began in space group Pm-3m with 5 atoms in the primitive cell, and didn't keep that symmetry.", "Against the structure on which the magnetic orders were first compared, the lowest one's relaxation strains the crystal by up to 5.3%."]}, "run_times": {"this_property": ["r²SCAN single point with electric field gradients, 2 runs (10 atoms, spin-polarised): 16 s (1,000 k-points) and 29 s (2,250 k-points) on 16 vCPUs (AMD EPYC).", "r²SCAN single point (10 atoms, 486 k-points, spin-polarised): 36 s on 4 vCPUs (AMD EPYC).", "Together these used 14 vCPU-minutes."]}}